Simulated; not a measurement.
{"formula": "Cs2SrGeCl6", "space_group": "Fm-3m", "property": "spin–orbit splittings at the band edges", "method": {"name": "r²SCAN with spin–orbit coupling", "program": "dft", "known_error": "In our tests on 11 semiconductors with no atom heavier than tellurium, r²SCAN's split-off energies were typically 5% under the measured ones (in Carrier and Wei, arXiv:cond-mat/0403409), while its gaps are usually too narrow, and its spin splittings have had only one test against measurement (Sakano et al., arXiv:1205.3005)."}, "notes": ["The bands, and so the gap, were made self-consistent with spin–orbit coupling, with no atom moved.", "The crystal has an inversion, which with time reversal keeps every level twofold, so no band's spins are split.", "The remaining notes are on the crystal's structure and ground state.", "The gap of a halide in r²SCAN+rVV10 is typically 25 to 35% too narrow, by our tests."], "values": {"r²SCAN_gap_without_the_coupling_eV": 4.07, "r²SCAN_gap_with_the_coupling_eV": 4.05, "valence_top_at": "L", "conduction_bottom_at": "L", "valence_spin_splitting_meV": 0, "valence_spin_splitting_coefficient_α_eV_Å": 0, "conduction_spin_splitting_meV": 0, "conduction_spin_splitting_coefficient_α_eV_Å": 0}, "structure": {"cell": {"a": 10.882}, "sites": [["Cs", "8c", 0.25, 0.25, 0.25], ["Sr", "4a", 0, 0, 0], ["Ge", "4b", 0.5, 0.5, 0.5], ["Cl", "24e", 0.2583, 0, 0]], "relaxed_in": "r²SCAN+rVV10", "starting_structure": "a calculated one from the Alexandria database"}, "ground_state": {"method": "r²SCAN+rVV10", "program": "dft", "energy_above_hull_meV_per_atom": 46, "magnetic_order": "none"}, "notes_on_the_results": {"notes": ["Without the coupling, neither edge is a threefold level that lies clear of the other bands, so no split-off energy is given."]}, "run_times": {"this_property": ["r²SCAN single point, 2 runs (10 atoms): 3 s (3×3×3 k-mesh) and 4 s (5×5×5 k-mesh) on 4 vCPUs (AMD EPYC).", "r²SCAN single point with band energies, 2 runs (10 atoms, 3×3×3 k-mesh): 3 s (bands at 3 k-points) and 6 s (bands at 21 k-points) on 4 vCPUs (AMD EPYC).", "r²SCAN+SOC single point with band energies (10 atoms, 3×3×3 k-mesh, with a search for the band edges over many further k-points): 5 s on 16 vCPUs (Intel Xeon).", "Together these used 2.4 vCPU-minutes."]}}